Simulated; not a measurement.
{"material": "amorphous Ta₀.₉Al₀.₁O₂.₄ on monolayer WSe₂", "family": "amorphous insulators on monolayer channels", "design": {"channel": "WSe2", "host": "Ta", "guest": "Al", "share": 0.1, "nitrogen": 0}, "what": "one cell of amorphous Ta₀.₉Al₀.₁O₂.₄", "formula": "Al3Ta27O72", "method": "Quenched from the melt with the learned potential PET-MAD, which also gave the vibrations, and relaxed with its cell in r²SCAN (our DFT code). The gap with vibrations is from one snapshot, so its difference from the gap at rest is noisy. A gap is at Γ. It passes over one filled level for every 20 anions, and up to as many empty ones that are spread over fewer than ten atoms. The optical permittivity is from r²SCAN in VASP.", "check_against_measurements": {"summary": "This method failed its check, against 20 barriers for holes by photoemission on MoS₂ and WS₂ of one or more layers. A change of insulator was 1.31 eV off (root mean square), where 0.5 was allowed and predicting no change gives 1.28. The values were 1.0 eV off, and the worst, one each of TiO₂ and ZnO, 2.5 eV. Three changes of channel on silica were 0.95 eV off, against 0.57. Six conduction edges by internal photoemission were from 0.4 eV too low to 1.4 eV too high. These figures are from before hydrogen was tethered to the anions in the melt. The channel's gap, which the barrier for electrons subtracts, is unchecked, as are the density, the permittivity and the bonds.", "properties": {}}, "caveats": ["By our own rule, a cell is partly crystallised if its cations' strongest Bragg peak is over half a perfect crystal's. Glassy ones have 0.15 to 0.4 of it, and some lie between.", "The hybrid's gaps of these glasses can miss those of real films by about 2 eV either way. Silica's is 9.9 eV against a measured 8.9 (Afanas'ev and Stesmans, 2000)."], "quench_ps": 13.8, "partly_crystallised": false, "density_g_cm3": 6.561, "optical_permittivity_zz": 3.594, "gap_ev": {"r2scan": 3.985, "hse06": 5.058, "dielectric_dependent_pbe0": 6.09, "dielectric_dependent_pbe0_with_vibrations": 6.039}, "cations": {"Al": {"anions_around": 4.0, "median_bond_angstrom": 1.761}, "Ta": {"anions_around": 5.444, "median_bond_angstrom": 1.931}}, "largest_force_left_ev_angstrom": 0.063, "structure_from_learned_potential": {"lattice_angstrom": [[11.613, 0.0, 0.0], [0.0, 11.613, 0.0], [0.0, 0.0, 11.613]], "sites_fractional": [["Al", 0.6033, 0.38, 0.8789], ["O", 0.5356, 0.3916, 0.0135], ["Ta", 0.0496, 0.9714, 0.7817], ["O", 0.3027, 0.5261, 0.0616], ["Ta", 0.3082, 0.6151, 0.2185], ["O", 0.9241, 0.5239, 0.4031], ["O", 0.2928, 0.6268, 0.3749], ["Ta", 0.2475, 0.6374, 0.5368], ["O", 0.1175, 0.829, 0.1569], ["O", 0.7939, 0.2321, 0.3341], ["O", 0.5884, 0.8025, 0.5276], ["Ta", 0.2764, 0.8087, 0.7979], ["O", 0.5474, 0.7924, 0.3031], ["O", 0.2278, 0.9483, 0.7016], ["O", 0.7092, 0.6355, 0.4017], ["Ta", 0.044, 0.7064, 0.0791], ["Ta", 0.4198, 0.8964, 0.2793], ["Ta", 0.2183, 0.2738, 0.2319], ["Al", 0.7708, 0.3135, 0.2095], ["Ta", 0.7427, 0.8814, 0.8112], ["O", 0.8651, 0.5066, 0.8589], ["O", 0.1188, 0.3967, 0.2681], ["O", 0.6455, 0.148, 0.5298], ["O", 0.3247, 0.7027, 0.911], ["O", 0.7439, 0.9203, 0.9703], ["O", 0.1503, 0.1222, 0.2343], ["O", 0.2277, 0.0626, 0.5044], ["O", 0.3752, 0.4983, 0.806], ["O", 0.2191, 0.6882, 0.6989], ["Ta", 0.9663, 0.7833, 0.5254], ["O", 0.7358, 0.3887, 0.4802], ["O", 0.3608, 0.7605, 0.1863], ["Ta", 0.784, 0.2235, 0.4936], ["Ta", 0.3507, 0.3383, 0.7728], ["O", 0.1994, 0.4844, 0.5323], ["O", 0.9514, 0.9843, 0.1766], ["O", 0.8989, 0.3935, 0.1921], ["Ta", 0.6, 0.1204, 0.1175], ["Ta", 0.1039, 0.9682, 0.253], ["O", 0.8493, 0.2689, 0.6427], ["Ta", 0.822, 0.9076, 0.1142], ["O", 0.0944, 0.0753, 0.9039], ["O", 0.7113, 0.946, 0.6543], ["Ta", 0.9919, 0.5009, 0.2577], ["O", 0.4775, 0.998, 0.1784], ["O", 0.1215, 0.8433, 0.8561], ["O", 0.5886, 0.9649, 0.8306], ["O", 0.6332, 0.7442, 0.7696], ["O", 0.4108, 0.6142, 0.5802], ["Ta", 0.7871, 0.5355, 0.5062], ["O", 0.3471, 0.3125, 0.1513], ["O", 0.2634, 0.9361, 0.2915], ["O", 0.0531, 0.9642, 0.4029], ["O", 0.7635, 0.7893, 0.2071], ["O", 0.686, 0.9531, 0.409], ["Ta", 0.2569, 0.5517, 0.9169], ["O", 0.0121, 0.9038, 0.6227], ["O", 0.2994, 0.1946, 0.8496], ["O", 0.1083, 0.6185, 0.955], ["Ta", 0.3258, 0.9548, 0.566], ["Ta", 0.8645, 0.3559, 0.7823], ["O", 0.722, 0.2236, 0.0963], ["O", 0.2882, 0.8138, 0.507], ["O", 0.6591, 0.5905, 0.6175], ["O", 0.8333, 0.4808, 0.6622], ["O", 0.9323, 0.6205, 0.1616], ["O", 0.2857, 0.2887, 0.3765], ["O", 0.656, 0.4112, 0.2255], ["Ta", 0.0603, 0.0999, 0.5251], ["O", 0.5305, 0.2215, 0.22], ["Ta", 0.4612, 0.0527, 0.8364], ["Al", 0.2205, 0.3362, 0.5044], ["O", 0.3597, 0.9451, 0.884], ["Ta", 0.509, 0.3833, 0.1689], ["O", 0.6398, 0.5216, 0.838], ["Ta", 0.7606, 0.6014, 0.7695], ["O", 0.8913, 0.9645, 0.8057], ["O", 0.0928, 0.6969, 0.4841], ["O", 0.505, 0.2971, 0.7925], ["Ta", 0.6999, 0.7921, 0.3572], ["O", 0.8658, 0.8152, 0.4071], ["O", 0.4163, 0.8133, 0.6989], ["Ta", 0.5326, 0.7055, 0.6384], ["O", 0.4386, 0.5161, 0.2342], ["O", 0.204, 0.3906, 0.8625], ["O", 0.7069, 0.0104, 0.1729], ["O", 0.7347, 0.3059, 0.8558], ["O", 0.8993, 0.1066, 0.4954], ["O", 0.9967, 0.29, 0.8511], ["O", 0.1399, 0.2648, 0.0625], ["Ta", 0.6036, 0.99, 0.5413], ["O", 0.4538, 0.9675, 0.4406], ["O", 0.5194, 0.1258, 0.9737], ["Ta", 0.1388, 0.2329, 0.9122], ["O", 0.4598, 0.037, 0.6549], ["O", 0.1377, 0.6044, 0.1986], ["O", 0.0662, 0.1104, 0.6844], ["O", 0.3082, 0.3061, 0.6253], ["O", 0.831, 0.7427, 0.8244], ["O", 0.9277, 0.8037, 0.0304], ["O", 0.0914, 0.2525, 0.4952], ["O", 0.8694, 0.6782, 0.5977]]}, "structure_after_r2scan": {"lattice_angstrom": [[11.51, -0.07, -0.059], [-0.07, 11.417, -0.593], [-0.059, -0.593, 11.816]], "sites_fractional": [["Al", 0.6043, 0.376, 0.8766], ["O", 0.5567, 0.3882, 0.0168], ["Ta", 0.0429, 0.979, 0.7745], ["O", 0.3154, 0.527, 0.0482], ["Ta", 0.3139, 0.6014, 0.2141], ["O", 0.922, 0.5163, 0.3979], ["O", 0.298, 0.5936, 0.3676], ["Ta", 0.2489, 0.6309, 0.5247], ["O", 0.1123, 0.8192, 0.1564], ["O", 0.8064, 0.23, 0.3379], ["O", 0.5632, 0.8132, 0.5431], ["Ta", 0.2629, 0.8153, 0.797], ["O", 0.5425, 0.7888, 0.3087], ["O", 0.2208, 0.9486, 0.7022], ["O", 0.7084, 0.6357, 0.4043], ["Ta", 0.0334, 0.6864, 0.0823], ["Ta", 0.4167, 0.8983, 0.2924], ["Ta", 0.2264, 0.271, 0.2282], ["Al", 0.7839, 0.2995, 0.2142], ["Ta", 0.7349, 0.8973, 0.8144], ["O", 0.8476, 0.5259, 0.8719], ["O", 0.1276, 0.3922, 0.2812], ["O", 0.6507, 0.1522, 0.5311], ["O", 0.311, 0.7094, 0.9027], ["O", 0.7472, 0.9337, 0.977], ["O", 0.151, 0.1171, 0.2107], ["O", 0.227, 0.0538, 0.5201], ["O", 0.3825, 0.4904, 0.8049], ["O", 0.2116, 0.6943, 0.6828], ["Ta", 0.9788, 0.7962, 0.4898], ["O", 0.7395, 0.3951, 0.4896], ["O", 0.348, 0.7543, 0.201], ["Ta", 0.7891, 0.2292, 0.494], ["Ta", 0.3513, 0.3283, 0.7661], ["O", 0.1982, 0.4772, 0.5298], ["O", 0.945, 0.978, 0.1805], ["O", 0.9146, 0.3705, 0.1834], ["Ta", 0.5957, 0.1075, 0.1326], ["Ta", 0.1027, 0.9677, 0.2494], ["O", 0.8637, 0.2894, 0.6387], ["Ta", 0.8131, 0.8988, 0.1163], ["O", 0.0866, 0.0825, 0.9074], ["O", 0.7069, 0.9555, 0.6644], ["Ta", 0.9973, 0.4916, 0.2578], ["O", 0.4725, 0.9908, 0.1905], ["O", 0.1048, 0.8488, 0.8437], ["O", 0.5871, 0.9852, 0.8408], ["O", 0.6174, 0.753, 0.7845], ["O", 0.4089, 0.6076, 0.5781], ["Ta", 0.7936, 0.5492, 0.5091], ["O", 0.3582, 0.3302, 0.1652], ["O", 0.2598, 0.9441, 0.2977], ["O", 0.0511, 0.9624, 0.3983], ["O", 0.7444, 0.7703, 0.1851], ["O", 0.6957, 0.9327, 0.4255], ["Ta", 0.2599, 0.5526, 0.9116], ["O", 0.0103, 0.922, 0.6073], ["O", 0.2948, 0.1916, 0.8435], ["O", 0.1045, 0.6027, 0.9531], ["Ta", 0.3292, 0.9511, 0.576], ["Ta", 0.8679, 0.3746, 0.7853], ["O", 0.7258, 0.1994, 0.1041], ["O", 0.3022, 0.8063, 0.4973], ["O", 0.6642, 0.6076, 0.6187], ["O", 0.8415, 0.5101, 0.6699], ["O", 0.9284, 0.6056, 0.1688], ["O", 0.2878, 0.2705, 0.373], ["O", 0.6768, 0.409, 0.2305], ["Ta", 0.0592, 0.0962, 0.5371], ["O", 0.5369, 0.2261, 0.2301], ["Ta", 0.4535, 0.0703, 0.8507], ["Al", 0.2253, 0.3263, 0.5012], ["O", 0.3506, 0.9574, 0.8853], ["Ta", 0.5286, 0.3876, 0.1688], ["O", 0.6213, 0.5161, 0.8286], ["Ta", 0.7428, 0.6088, 0.7778], ["O", 0.885, 0.9787, 0.8039], ["O", 0.1019, 0.6961, 0.4585], ["O", 0.5013, 0.2713, 0.8044], ["Ta", 0.7025, 0.7799, 0.3394], ["O", 0.8775, 0.801, 0.3679], ["O", 0.4044, 0.8198, 0.7035], ["Ta", 0.5238, 0.7129, 0.6439], ["O", 0.4673, 0.5351, 0.2195], ["O", 0.2036, 0.3882, 0.8449], ["O", 0.6997, 0.9975, 0.1943], ["O", 0.7383, 0.3093, 0.8421], ["O", 0.8976, 0.1049, 0.5007], ["O", 0.9909, 0.3103, 0.8649], ["O", 0.1548, 0.2812, 0.057], ["Ta", 0.6055, 0.9933, 0.5494], ["O", 0.4543, 0.9781, 0.4475], ["O", 0.5008, 0.128, 0.0002], ["Ta", 0.1338, 0.2403, 0.9084], ["O", 0.4631, 0.0376, 0.6642], ["O", 0.1396, 0.587, 0.1897], ["O", 0.0687, 0.1262, 0.6976], ["O", 0.3169, 0.2975, 0.6161], ["O", 0.8242, 0.7565, 0.8124], ["O", 0.9169, 0.7798, 0.0337], ["O", 0.0944, 0.2449, 0.5009], ["O", 0.8863, 0.6986, 0.5653]]}, "run_times": ["r²SCAN and HSE06 on the channel in our DFT code, 2 runs (3 to 12 atoms): 24 to 45 s each on 16 vCPUs (AMD EPYC, Intel Xeon).", "melt, quench and vibrations of the glass with PET-MAD, 6 runs (102 atoms): 797 to 1,451 s each on 4 vCPUs (AMD EPYC, Intel Xeon).", "r²SCAN relaxation of the glass in our DFT code, 6 runs (102 atoms): 92 to 294 s each on 16 vCPUs (AMD EPYC).", "levels of the glass in our DFT code, once with HSE06 and twice with dielectric-dependent PBE0, 6 runs (102 atoms): 207 to 438 s each on 16 vCPUs (AMD EPYC, Intel Xeon).", "melt and quench of the film with PET-MAD, 16 runs (128 atoms): 969 to 3,145 s each on 4 vCPUs (AMD EPYC, Intel Xeon).", "relaxation of the sheet on the film with PET-MAD and D3, 16 runs (164 atoms): 273 to 1,157 s each on 4 vCPUs (AMD EPYC, Intel Xeon).", "r²SCAN+rVV10 relaxation of the stack in our DFT code, 16 runs (164 atoms): 77 to 345 s each on 16 vCPUs (AMD EPYC, Intel Xeon)."]}